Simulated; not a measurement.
{"material": "GaN with Zn on 8.33% of the cation sites and Si on 8.33% of the cation sites, as a (0001) film at 0% biaxial strain", "series": ["GaN with 4 X on cation sites and 4 Si on cation sites, in a cell of 48 formula units, as a film at 0% strain: the element X changes", "GaN with 4 Zn on cation sites and 4 X on cation sites, in a cell of 48 formula units, as a film at 0% strain: the element X changes", "GaN with n Zn on cation sites and n Si on cation sites, in a cell of 48 formula units, as a film at 0% strain: the number n changes", "GaN with 4 Zn on cation sites and 4 Si on cation sites, in a cell of 48 formula units, as a film: the strain changes"], "method": "Plane-wave PAW DFT in our DFT code, with static nuclei, in a neutral periodic cell of 48 formula units, Ga40Zn4Si4N48. Structures were searched with the learned potential PET-MAD, which also proposed the steps, and relaxed on r²SCAN+rVV10's forces at the k-point (¼, ¼, ¼). Values in r²SCAN, PBEsol and LDA are each relaxed again in that functional, on its own lattice, and HSE06's are single points on the r²SCAN+rVV10 structures. Energies, gaps and charges are taken on four k-points that include Γ, after a search for lower electronic states, which also tries spin in the main method, and in the others if the gap is narrow. A gap is between the last filled and the first empty level there, a defect's included. The smooth cutoff is centred at 570 eV, or 510 eV in HSE06. The film is a bulk cell with no surfaces, whose plane is held at this strain from the same composition's stress-free wurtzite phase (positive is tensile). Its height is free. The cations are in one fixed quasi-random arrangement. Coordinations are Hoppe's effective ones, with their weighted bond lengths. The dopants' and vacancies' sites aren't searched again in the reversed state, so it can differ in energy. Uniform reversal is a climbing elastic band on which the columns of atoms along c are held in step. The atoms are otherwise free. A barrier is its top over the starting state. That top wasn't tested for a second unstable direction, so a lower way may lie beside it. The polarisation is half the charge that a reversal moves along c, by Berry phases. Those phases, and the images' and the reversed state's energies, are at (¼, ¼, ¼). The steepest slope is the field along c at which the band's own path would run downhill throughout. Nothing is relaxed in a field, so it only estimates the intrinsic coercive field. Real films switch by nuclei and moving walls, at lower fields. The free path holds no atoms, and its barrier depends on the cell's size. It was searched with PET-MAD, on which its way between the saddles rests. The other methods have only the saddle that is highest in the main one.", "known_errors": ["The checks against measurements give mean differences, for r²SCAN+rVV10 unless another method is named. Our marks were set beforehand. A value's is in brackets, and changes between compositions or stresses have to be within 50% of their size, with 80% going the right way.", "The polarisation, against the remanent one of AlScN, AlBN, AlYN, AlGdN, GaScN and ZnMgO films: 7% off on 15 values (mark 10%); the changes are 37% off; 6 of 6 go the right way. This met our marks.", "The steepest slope of a uniform reversal's energy against its polarisation, in stress-free cells, against alloy films' coercive fields: 4.0 times as large on 9 values (mark 50%). This missed our marks. In clamped AlScN it's 6 times. Films switch by nuclei and moving walls.", "That slope's relative changes, against those of coercive fields: the changes are 39% off; 12 of 14 go the right way. This met our marks.", "Barriers have no measured values. Other dopants weren't checked, nor the effects of vacancies.", "VASP's r²SCAN+rVV10 differs by 1% on 6 barriers (of 228 meV per formula unit on average).", "In undoped crystals, on 24 barriers (of 409 meV per formula unit on average), the differences from the RPA are 3% for r²SCAN+rVV10, 4% for r²SCAN, 8% for PBEsol, 4% for LDA and 2% for HSE06.", "The free path is searched twice, the second time harder, and the lower sound one is kept. ", "Our DFT code warns that the Berry phases' mesh is coarse, but 2×2×4 k-points changed 7 polarisations by 0.2% at most.", "Another quasi-random arrangement of the dopants changed 12 uniform barriers by 4% on average, and 19 meV per formula unit at most."], "starting_state": {"r²SCAN+rVV10": {"a_A": 3.162, "c_A": 5.157, "c_over_a": 1.631, "mean_u": 0.3766, "least_and_most_buckling_of_a_column_A": [0.58, 0.72], "volume_per_cation_site_A3": 22.33, "by_element": {"Ga": {"coordination": 3.9, "bond_A": 1.938, "bader_charge_e": 1.67}, "Zn": {"coordination": 4.0, "bond_A": 2.009, "bader_charge_e": 1.12}, "Si": {"coordination": 4.0, "bond_A": 1.783, "bader_charge_e": 3.13}, "N": {"coordination": 3.8, "bond_A": 1.922, "bader_charge_e": -1.75}}, "mean_stress_in_the_plane_GPa": -0.1}, "gap_eV": {"r²SCAN+rVV10": 1.99, "HSE06": 2.92}}, "uniform_reversal": {"by the layered hexagonal structure": {"motion": "Each buckled layer flattens, and buckles the other way.", "barrier_meV_per_formula_unit": {"r²SCAN+rVV10": 553.8, "r²SCAN": 548.3, "PBEsol": 523.6, "LDA": 547.8, "HSE06": 558.5}, "polarisation_uC_per_cm2": {"r²SCAN+rVV10": 135.7, "r²SCAN": 135.0, "PBEsol": 135.3, "LDA": 138.1}, "steepest_slope_as_a_field_there_and_back_MV_per_cm": {"r²SCAN+rVV10": [45.0, 44.6], "r²SCAN": [44.6, 44.2], "PBEsol": [42.7, 42.0], "LDA": [45.1, 44.2]}, "reversed_state's_energy_meV_per_formula_unit": {"r²SCAN+rVV10": 0.7, "r²SCAN": 0.7, "PBEsol": 0.6, "LDA": 0.6}, "r²SCAN+rVV10": {"anions'_mean_travel_against_the_cations_A": 1.272, "effective_charge_of_an_anion_over_that_travel_e": -2.97, "images": {"charge_switched_uC_per_cm2": [0.0, 1.9, 7.5, 22.8, 47.8, 84.8, 135.9, 187.3, 224.5, 248.4, 262.3, 269.0, 271.4], "energy_meV_per_formula_unit": [0.0, 3.0, 18.2, 84.6, 235.1, 440.4, 554.4, 440.1, 235.6, 92.1, 28.8, 5.8, 0.7], "largest_force_left_eV_per_A": 0.03}}, "top": {"r²SCAN+rVV10": {"a_A": 3.162, "c_A": 4.995, "c_over_a": 1.58, "mean_u": 0.5007, "least_and_most_buckling_of_a_column_A": [-0.01, 0.01], "volume_per_cation_site_A3": 21.63, "by_element": {"Ga": {"coordination": 3.1, "bond_A": 1.853, "bader_charge_e": 1.7}, "Zn": {"coordination": 3.1, "bond_A": 1.892, "bader_charge_e": 1.11}, "Si": {"coordination": 3.2, "bond_A": 1.727, "bader_charge_e": 3.14}, "N": {"coordination": 3.1, "bond_A": 1.841, "bader_charge_e": -1.77}}, "mean_stress_in_the_plane_GPa": -18.3}, "gap_eV": {"r²SCAN+rVV10": 2.13, "HSE06": 2.97}}}}, "lowest_free_path_found": {"search": "PET-MAD relaxed 10 paths, towards 1 reversed state. The one that was kept, by its r²SCAN+rVV10 top, began as the route by the layered hexagonal structure, taken by single columns. It has 18 high summits in PET-MAD, of which r²SCAN+rVV10 refined 1.", "barrier_meV_per_formula_unit": {"r²SCAN+rVV10": 109.3, "r²SCAN": 102.8, "PBEsol": 102.7, "LDA": 110.4, "HSE06": 100.0}, "r²SCAN+rVV10": {"barrier_eV_per_cell": 5.25, "barrier_over_the_lowest_uniform_one": 0.2, "columns_at_the_top": {"under a fifth of the way": 16, "on their way": 1, "over four fifths of the way": 7}}, "top": {"r²SCAN+rVV10": {"a_A": 3.162, "c_A": 5.261, "c_over_a": 1.664, "mean_u": 0.4534, "least_and_most_buckling_of_a_column_A": [-0.75, 0.76], "volume_per_cation_site_A3": 22.78, "by_element": {"Ga": {"coordination": 3.9, "bond_A": 1.932, "bader_charge_e": 1.67}, "Zn": {"coordination": 3.9, "bond_A": 1.996, "bader_charge_e": 1.13}, "Si": {"coordination": 4.0, "bond_A": 1.772, "bader_charge_e": 3.15}, "N": {"coordination": 3.8, "bond_A": 1.914, "bader_charge_e": -1.75}}, "mean_stress_in_the_plane_GPa": -1.6}, "gap_eV": {"r²SCAN+rVV10": 1.98, "HSE06": 2.92}}}, "changes": {"from": "GaN with Zn on 8.33% of the cation sites and Si on 8.33% of the cation sites, stress-free", "the barrier to uniform reversal by the layered hexagonal structure, in meV per formula unit": {"r²SCAN+rVV10": 92.1, "r²SCAN": 80.0, "PBEsol": 90.2, "LDA": 97.9, "HSE06": 95.6, "methods_agree_on_the_sign": "yes"}, "the barrier on the lowest free path found, in meV per formula unit": {"r²SCAN+rVV10": 0.9, "r²SCAN": 0.6, "PBEsol": 0.7, "LDA": 0.9, "HSE06": 1.7, "methods_agree_on_the_sign": "too close to tell"}, "the polarisation that reverses by the layered hexagonal structure, in μC/cm²": {"r²SCAN+rVV10": 0.0, "r²SCAN": 0.0, "PBEsol": 0.0, "LDA": 0.0, "methods_agree_on_the_sign": "too close to tell"}}, "r²SCAN+rVV10_structure_at_the_top_by_the_layered_hexagonal_structure": {"cell_A": [[9.487, 0.0, 0.0], [0.0, 10.954, 0.0], [0.0, 0.0, 9.99]], "fractional_positions": {"Ga": "0.0039 0.9996 0.9770; 0.1696 0.2472 0.9755; 0.9986 0.1687 0.2217; 0.1708 0.4210 0.2113; 0.9981 0.9990 0.4627; 0.1680 0.2558 0.4618; 0.9995 0.1661 0.7179; 0.1630 0.4117 0.7234; 0.9995 0.5001 0.9699; 0.1655 0.7532 0.9520; 0.0029 0.6662 0.2231; 0.1706 0.9119 0.2376; 0.0036 0.4999 0.4644; 0.1718 0.7435 0.4859; 0.9980 0.6664 0.7146; 0.1664 0.9206 0.7025; 0.3336 0.9997 0.9826; 0.4958 0.2516 0.9546; 0.3382 0.1666 0.2404; 0.4975 0.4230 0.2101; 0.5006 0.2571 0.4840; 0.3321 0.1610 0.6993; 0.3347 0.5000 0.9276; 0.5035 0.7498 0.9551; 0.5007 0.9094 0.2210; 0.4957 0.7447 0.4823; 0.5010 0.9209 0.7184; 0.8347 0.2541 0.9713; 0.6627 0.1703 0.2019; 0.6646 0.0009 0.4605; 0.8300 0.2466 0.4671; 0.6665 0.1630 0.7349; 0.8343 0.4156 0.7080; 0.6681 0.5009 0.9533; 0.8330 0.7471 0.9766; 0.8292 0.9166 0.2031; 0.6613 0.4995 0.4788; 0.8325 0.7539 0.4623; 0.6706 0.6699 0.7106; 0.8326 0.9187 0.7365", "Zn": "0.3374 0.9980 0.4615; 0.5029 0.4138 0.7295; 0.3331 0.6721 0.7451; 0.6628 0.0001 0.9745", "Si": "0.3357 0.6623 0.1973; 0.3342 0.5031 0.5045; 0.8311 0.4188 0.2300; 0.6640 0.6615 0.2264", "N": "0.0001 0.9969 0.2215; 0.1691 0.2542 0.2281; 0.0005 0.1690 0.4557; 0.1802 0.4267 0.4738; 0.9989 0.0017 0.7189; 0.1653 0.2471 0.7101; 0.9997 0.1681 0.9846; 0.1675 0.4166 0.9597; 0.9912 0.4929 0.2256; 0.1834 0.7407 0.2216; 0.9995 0.6673 0.4526; 0.1640 0.9107 0.4673; 0.9985 0.4999 0.7100; 0.1610 0.7523 0.7179; 0.0030 0.6656 0.9859; 0.1669 0.9156 0.9740; 0.3334 0.0001 0.2094; 0.4997 0.2571 0.2221; 0.3342 0.1708 0.4714; 0.4848 0.4273 0.4621; 0.3333 0.9970 0.7356; 0.4993 0.2447 0.7177; 0.3336 0.1669 0.9694; 0.4989 0.4211 0.9759; 0.3317 0.5119 0.2260; 0.4983 0.7290 0.2185; 0.3341 0.6519 0.4601; 0.5033 0.9066 0.4470; 0.3289 0.5003 0.7070; 0.5062 0.7522 0.7209; 0.3328 0.6638 0.9821; 0.4972 0.9102 0.9930; 0.6669 0.0035 0.2326; 0.8304 0.2636 0.2164; 0.6631 0.1699 0.4695; 0.8316 0.4166 0.4442; 0.6681 0.9991 0.7029; 0.8334 0.2516 0.7231; 0.6667 0.1729 0.9675; 0.8323 0.4211 0.9946; 0.6770 0.5036 0.2256; 0.8204 0.7436 0.2169; 0.6660 0.6653 0.4391; 0.8324 0.9174 0.4707; 0.6719 0.5039 0.7084; 0.8344 0.7505 0.7229; 0.6651 0.6634 0.9988; 0.8369 0.9141 0.9694"}}, "run_times": ["one route's r²SCAN+rVV10 relaxations and elastic bands in our DFT code, with starts and steps from PET-MAD (96 atoms): 1,100 s on 8 vCPUs (AMD EPYC 9755).", "a search for paths with PET-MAD, and its r²SCAN+rVV10 saddles in our DFT code, 2 runs (96 atoms): 2,744 to 6,579 s each on 16 vCPUs (AMD EPYC 9755, Intel Xeon Platinum 8488C).", "r²SCAN+rVV10 single points in our DFT code, with a search for lower electronic states and Bader charges (96 atoms): 447 s on 8 vCPUs (AMD EPYC 9755).", "the phases, bands and saddle relaxed again in r²SCAN, in our DFT code, with steps from PET-MAD (96 atoms): 877 s on 8 vCPUs (AMD EPYC 9755).", "r²SCAN single points in our DFT code, with a search for lower electronic states (96 atoms): 111 s on 8 vCPUs (AMD EPYC 9755).", "the phases, bands and saddle relaxed again in PBEsol, in our DFT code, with steps from PET-MAD (96 atoms): 659 s on 8 vCPUs (AMD EPYC 9755).", "PBEsol single points in our DFT code, with a search for lower electronic states (96 atoms): 78 s on 8 vCPUs (AMD EPYC 9755).", "the phases, bands and saddle relaxed again in LDA, in our DFT code, with steps from PET-MAD (96 atoms): 520 s on 8 vCPUs (AMD EPYC 9755).", "LDA single points in our DFT code, with a search for lower electronic states (96 atoms): 66 s on 8 vCPUs (AMD EPYC 9755).", "HSE06 single points in our DFT code, with a search for lower electronic states (96 atoms): 29 s on one H100.", "r²SCAN+rVV10 single points in our DFT code, with a search for lower electronic states and Berry phases (96 atoms): 264 s on 8 vCPUs (AMD EPYC 9755).", "r²SCAN single points in our DFT code, with a search for lower electronic states and Berry phases (96 atoms): 276 s on 8 vCPUs (AMD EPYC 9755).", "PBEsol single points in our DFT code, with a search for lower electronic states and Berry phases (96 atoms): 161 s on 8 vCPUs (AMD EPYC 9755).", "LDA single points in our DFT code, with a search for lower electronic states and Berry phases (96 atoms): 173 s on 8 vCPUs (AMD EPYC 9755)."]}